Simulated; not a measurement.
{"formula": "NaLi2LaP2", "space_group": "P-3m1", "property": "effective masses", "method": {"name": "r²SCAN without spin–orbit coupling or phonons, as the bare bands' conductivity masses, averaged over each edge's carriers at 300 K", "program": "The DFT code and BoltzTraP2 26.3.1", "known_error": "In our tests against HSE06 with spin–orbit coupling, r²SCAN's mean masses were 8% off for the electrons of 12 semiconductors and 13% off for the holes of nine, which were mostly too light."}, "notes": ["A carrier's mass is the harmonic mean over directions.", "The distance to the next band is the least at one k-point, among the states within 0.1 eV of the edge."], "values": {"electron_mass_mₑ": 0.54, "electron_masses_by_direction_mₑ": {"in the ab plane": 0.45, "along c": 0.91}, "electron_density_of_states_mass_mₑ": 1.4, "effective_density_of_conduction_states_at_300_K_per_cm3": 4.1e+19, "conduction_bottom_at": "L", "distance_to_the_next_conduction_band_eV": 1.36, "hole_mass_mₑ": 0.61, "hole_masses_by_direction_mₑ": {"in the ab plane": 1.8, "along c": 0.26}, "hole_density_of_states_mass_mₑ": 1.1, "effective_density_of_valence_states_at_300_K_per_cm3": 2.9e+19, "valence_top_at": "Γ", "distance_to_the_next_valence_band_eV": 0.06}, "structure": {"cell": {"a": 4.325, "c": 7.103}, "sites": [["Na", "1a", 0, 0, 0], ["Li", "2d", "1/3", "2/3", 0.1545], ["La", "1b", 0, 0, 0.5], ["P", "2d", "1/3", "2/3", 0.7521]], "relaxed_in": "r²SCAN", "starting_structure": "a calculated one from the Alexandria database"}, "ground_state": {"method": "r²SCAN", "program": "dft", "energy_above_hull_meV_per_atom": 0, "magnetic_order": "none"}, "notes_on_the_results": {"notes": ["The remaining notes are on the crystal's structure and ground state.", "At its size, the gap in r²SCAN is typically 20 to 40% too narrow, by our tests, and can be under half the real one."]}, "run_times": {"this_property": ["r²SCAN single point with band energies, 6 runs (6 atoms, 108 k-points): from 6 s (bands at 54 k-points) to 15 s (bands at 320 k-points) on 4 vCPUs, summing to 67 s.", "BoltzTraP2, band interpolation and Boltzmann transport (6 atoms, 4 bands, 765 irreducible k-points): 29 s on 4 vCPUs (Intel Xeon).", "Together these used 6.4 vCPU-minutes."]}}